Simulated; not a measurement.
{"formula": "AgCuIn2S4", "space_group": "I-42m", "property": "electric field gradients and quadrupole couplings", "method": {"name": "r²SCAN", "program": "dft", "known_error": "In our tests on 74 crystals, 83 quadrupole couplings of various elements lay typically 10% from the measured ones, and within 25% four times in five, though small ones can be far off."}, "notes": ["The gradients are for atoms at rest. Vzz is the tensor's principal value of largest size. A coupling is the size of eQVzz/h, for the isotope's tabulated quadrupole moment Q (Stone, IAEA, INDC(NDS)-0833, 2021).", "Spin–orbit coupling is left out, which can move the gradients at and beside In. In our tests it moved some heavy elements' by next to nothing, and Bi's in Bi₂Se₃ by over half.", "The remaining notes are on the crystal's structure and ground state.", "r²SCAN puts Cu's and Ag's filled d levels too high, so such a compound's gap is typically 0.6 to 1.1 eV too narrow, and can close."], "values": {"sites": {"Ag": {"Vzz_1e21_V_per_m2": 0.32, "asymmetry": 0.0}, "Cu": {"Vzz_1e21_V_per_m2": -1.87, "asymmetry": 0.0, "Vzz_axis": "along c", "isotope": "63Cu", "quadrupole_coupling_size_MHz": 9.96, "highest_NQR_line_MHz": 4.98}, "In": {"Vzz_1e21_V_per_m2": 1.83, "asymmetry": 0.0, "isotope": "115In", "quadrupole_coupling_size_MHz": 34.1, "highest_NQR_line_MHz": 5.68}, "S": {"Vzz_1e21_V_per_m2": -7.35, "asymmetry": 0.72, "isotope": "33S", "quadrupole_coupling_size_MHz": 12.3, "highest_NQR_line_MHz": 6.68}}}, "structure": {"cell": {"a": 5.681, "c": 11.296}, "sites": [["Ag", "2a", 0, 0, 0], ["Cu", "2b", 0, 0, 0.5], ["In", "4d", 0, 0.5, 0.25], ["S", "8i", 0.2316, 0.2316, 0.3803]], "relaxed_in": "r²SCAN", "starting_structure": "a calculated one from the Alexandria database"}, "ground_state": {"method": "r²SCAN", "program": "dft", "energy_above_hull_meV_per_atom": 6, "magnetic_order": "none"}, "notes_on_the_results": {"notes": ["By Löwdin's projections, Cu's d orbitals hold 9.80 electrons, and dxy + dx²−y² − (dxz + dyz)/2 − dz² is −0.01, with z along the axis of Vzz. These counts move charge from anions to cations, so they compare only between sites with like neighbours, and to about 0.03 electron. A positive imbalance makes Vzz more positive, but uneven p orbitals, which aren't counted, often outweigh it."]}, "run_times": {"this_property": ["r²SCAN single point with electric field gradients (8 atoms, 200 k-points): 11 s on 4 vCPUs (AMD EPYC).", "r²SCAN single point (8 atoms, 200 k-points): 10 s on 4 vCPUs (AMD EPYC).", "Together these used 84 vCPU-seconds."]}}